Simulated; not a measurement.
{"formula": "Y6BiP2Te3", "space_group": "C2/m", "property": "electric field gradients and quadrupole couplings", "method": {"name": "r²SCAN+rVV10", "program": "dft", "known_error": "In our tests on 74 crystals, 83 quadrupole couplings of various elements lay typically 10% from the measured ones, and within 25% four times in five, though small ones can be far off."}, "notes": ["The gradients are for atoms at rest. Vzz is the tensor's principal value of largest size. A coupling is the size of eQVzz/h, for the isotope's tabulated quadrupole moment Q (Stone, IAEA, INDC(NDS)-0833, 2021, and for Bi arXiv:2503.19488). A site's number counts its element's sites in the structure's order. The gradients are calculated with harder PAW data than usual, which can change the gradients at elements other than Bi by about a tenth.", "Spin–orbit coupling is left out, which can move the gradients at and beside Bi and Te. In our tests it moved some heavy elements' by next to nothing, and Bi's in Bi₂Se₃ by over half."], "caution": "Some of these results are doubtful; see the notes after them.", "structure": {"cell": {"a": 18.654, "b": 4.198, "c": 8.602, "beta": 104.25}, "sites": [["Y", "4i", 0.1715, 0, 0.1222], ["Y", "4i", 0.1771, 0, 0.5646], ["Y", "4i", 0.4829, 0, 0.741], ["Bi", "2a", 0, 0, 0], ["P", "4i", 0.3304, 0, 0.6612], ["Te", "2c", 0, 0, 0.5], ["Te", "4i", 0.339, 0, 0.1658]], "relaxed_in": "r²SCAN+rVV10", "starting_structure": "a calculated one from the Alexandria database"}, "values": {"sites": {"Y1": {"Vzz_1e21_V_per_m2": -0.32, "asymmetry": 0.94}, "Y2": {"Vzz_1e21_V_per_m2": -0.77, "asymmetry": 0.99}, "Y3": {"Vzz_1e21_V_per_m2": -0.56, "asymmetry": 0.28}, "Bi": {"Vzz_1e21_V_per_m2": 7.36, "asymmetry": 0.7, "Vzz_axis": "at 82° to its shortest bond (to Y)", "isotope": "209Bi", "quadrupole_coupling_size_MHz": 75.1, "highest_NQR_line_MHz": 12.0}, "P": {"Vzz_1e21_V_per_m2": -0.79, "asymmetry": 0.19}, "Te1": {"Vzz_1e21_V_per_m2": 5.78, "asymmetry": 0.3}, "Te2": {"Vzz_1e21_V_per_m2": 3.84, "asymmetry": 0.2}}}, "ground_state": {"method": "r²SCAN+rVV10", "program": "dft", "energy_above_hull_meV_per_atom": 26, "magnetic_order": "none"}, "notes_on_the_results": {"notes": ["By Löwdin's projections, Bi's p orbital along the axis of Vzz holds 1.33 electrons, and the two across it 1.32 each on average. These counts move charge from anions to cations, so they compare only between sites with like neighbours, and to about 0.03 electron. In our tests an imbalance of under 0.2 electron followed the gradient poorly.", "At Y1, Y2, Y3, P, Te1 and Te2, a coarser mesh of k-points may change the gradient by up to a quarter, or by 0.04 × 10²¹ V/m² where it is small.", "Where the asymmetry is near 1, Vzz's sign and axis say little."]}, "run_times": {"this_property": ["r²SCAN+rVV10 single point with electric field gradients, 2 runs (12 atoms, 800 eV cutoff): 46 s (288 k-points) and 67 s (600 k-points) on 16 vCPUs (AMD EPYC).", "r²SCAN+rVV10 single point (12 atoms, 288 k-points): 24 s on 16 vCPUs (AMD EPYC).", "Together these used 37 vCPU-minutes."]}}